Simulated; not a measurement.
{"material": "amorphous SiO₂/largely crystalline HfO₂ with an oxide layer of 75% W and 25% Lu", "family": "dipole layers between amorphous silica and largely crystalline hafnia", "design": {"dopant": "Lu", "codopant": "W", "share": 75}, "added_cations_1e14_per_cm2": {"Lu": 1.81, "W": 5.44}, "method": "Learned potentials made this structure. NEP89 quenched the two films, and PET-MAD relaxed them, and then, with every mass set to 25 u, melted the middle of the stack at 5000 K, held it at 3200 K for 4.5 ps, cooled it to 1400 K in 9 ps and then to 100 K, and relaxed it. r²SCAN at 500 eV (PAW, Γ point, dipole correction) then relaxed it for up to 12 steps, towards 0.12 eV/Å. Atoms tagged 0 stayed where the potentials put them, and those tagged 2 moved as one body. The undoped stacks' and crystalline oxides' values were calculated beforehand in the DFT code, with the same PAW files. A threshold shift is the vacuum step of a blank, which is the same stack with a layer of HfO₂, less this stack's.", "check_against_measurements": "This method missed its check: for six elements, differences between mean shifts were 0.32 V off, where 0.25 was allowed and predicting no change gives 0.44. That supports a large change's direction, and not its size. The other quantities are unchecked. No measured shift was compared for Lu. No measured shift was compared for W.", "limits": "There is no silicon channel, gate metal or fixed charge, and the layer was put at the interface by hand. The potentials have no explicit long-range electrostatics. PET-MAD's energies favour large dipoles more than r²SCAN's do, so it probably exaggerates differences between layers. The slab's free faces can set its gap. The melt's height is fixed by an assumed volume for each oxide, which the added thickness mostly repeats.", "note": "This is one small glass. Its step scatters from glass to glass by 0.6 to 1.2 V, depending on the layer, so only the mean of many is a prediction. A state's shares are as the DFT code divides it among the atoms, and another division would give other shares.", "zero_of_the_shifts": "The blank only adds HfO₂ to HfO₂, which should shift nothing, yet its vacuum step lies 0.26 ± 0.05 V from that of the stack with no layer, for an unknown cause. So the zero of these shifts is unsure by about that much, and those from the blank were mostly more negative than the measured ones. This layer's mean shift is negative from the blank and positive from the stack with no layer, so the calculation doesn't show which way it moves a threshold.", "threshold_shift_of_all_cells_V": {"mean": -0.038, "standard_error": 0.074, "cells": 126, "mean_from_the_stack_with_no_layer": 0.243}, "r2SCAN": {"vacuum_step_hafnia_less_silica_eV": -1.958, "slab_gap_eV": 2.661, "highest_filled_state_shares": {"O": 0.91, "Si": 0.03, "Hf": 0.01, "W": 0.0, "Lu": 0.04}, "lowest_empty_state_shares": {"O": 0.39, "Si": 0.0, "Hf": 0.06, "W": 0.55, "Lu": 0.0}, "threshold_shift_V": 0.314, "largest_force_left_eV_per_angstrom": 0.741, "dopants": {"Lu": {"effective_coordination_number": 5.83, "oxygen_bond_angstrom": 2.232, "share_of_its_oxygens_on_Si": 0.23, "share_of_its_oxygens_on_Hf": 0.46}, "W": {"effective_coordination_number": 4.64, "oxygen_bond_angstrom": 1.846, "share_of_its_oxygens_on_Si": 0.04, "share_of_its_oxygens_on_Hf": 0.7}}, "Si_O_Si_bridges": 46, "oxygens_on_one_Si": 4, "O_O_bonds": 0}, "structure_from_the_learned_potentials": {"cell_angstrom": [10.5, 10.5, 30.0], "elements": "O Si Si O O Si Si O O Si O O Si O O O O O Si O O O O O O O O O Si O O Si O O O Si Si O O O Si O O O Si O O Si O O Si Si Si O Si O O O O Si O O Si Si Si O Si Si O O O O O O Hf O Hf Hf O O O O Hf Hf O Hf O O O O O O Hf Hf O O Hf Hf O O Hf O O Hf Hf O O O O Hf Hf O O Hf O O Hf O O O O O Hf O O Hf O Hf O Hf O O O O Hf O O O Hf O O O O Hf O O O O O O O O O W O O Lu O O O O O W O O W O O O Lu W W W", "tags": "01110100000101101000111101010101000000001111011110100011100101011101100111221122212122111222121122112212222111121121112212121211122222121122112111111111111111111111111111111", "positions_angstrom": [[0.079, 10.281, 7.501], [7.412, 3.186, 11.494], [6.773, 5.828, 10.582], [1.095, 3.506, 9.662], [1.404, 2.57, 7.297], [6.506, 3.41, 8.887], [5.028, 10.358, 6.865], [2.867, 2.865, 5.187], [10.083, 4.404, 7.521], [9.795, 4.608, 5.909], [2.537, 8.238, 8.269], [7.61, 2.767, 9.913], [1.362, 2.436, 5.676], [9.179, 8.985, 11.436], [4.694, 0.624, 10.85], [9.0, 10.304, 5.342], [7.614, 7.164, 10.244], [5.268, 10.115, 8.444], [1.043, 3.939, 8.097], [8.203, 4.44, 5.558], [8.737, 9.072, 8.868], [5.506, 6.259, 11.459], [7.576, 2.403, 19.3], [0.847, 9.058, 9.946], [4.459, 1.349, 6.562], [0.662, 0.015, 12.186], [0.972, 0.906, 5.285], [4.73, 8.57, 10.589], [0.024, 10.211, 5.864], [2.118, 4.838, 11.657], [4.045, 9.175, 6.332], [4.674, 2.228, 10.859], [6.815, 3.069, 7.341], [0.403, 8.743, 5.342], [2.076, 5.134, 7.702], [9.358, 0.05, 8.553], [3.682, 5.298, 7.924], [0.218, 3.483, 5.149], [10.279, 6.094, 5.459], [7.656, 1.917, 5.222], [4.638, 7.568, 11.872], [5.361, 6.634, 16.333], [7.591, 4.8, 11.515], [3.118, 2.538, 11.202], [0.621, 7.326, 6.082], [3.68, 5.522, 9.556], [5.851, 2.784, 11.866], [5.376, 9.922, 10.052], [6.924, 9.817, 10.506], [2.228, 7.192, 5.872], [10.393, 9.912, 10.902], [4.264, 2.882, 6.033], [7.805, 0.562, 6.087], [8.265, 0.832, 7.632], [9.876, 3.302, 13.156], [5.09, 2.759, 9.381], [6.454, 5.028, 9.176], [6.435, 10.212, 6.083], [4.238, 3.925, 7.29], [2.574, 6.024, 10.686], [4.31, 6.599, 7.171], [1.255, 6.548, 9.904], [3.308, 7.849, 6.881], [1.718, 3.367, 11.17], [1.133, 7.829, 8.934], [9.853, 0.654, 9.97], [7.058, 3.302, 5.77], [8.052, 8.694, 10.288], [3.08, 7.13, 11.737], [5.545, 3.432, 5.154], [0.199, 7.421, 7.667], [8.548, 2.601, 12.47], [5.02, 5.778, 18.992], [0.814, 10.448, 17.223], [4.241, 3.771, 23.325], [0.359, 3.774, 24.8], [5.474, 4.675, 17.358], [5.894, 5.585, 20.799], [5.656, 5.526, 22.843], [3.127, 5.521, 23.037], [2.801, 0.27, 24.848], [6.874, 7.467, 20.434], [6.905, 2.02, 24.426], [8.646, 6.869, 19.639], [8.378, 5.522, 23.038], [6.906, 9.02, 24.426], [1.822, 7.566, 20.226], [9.727, 0.246, 21.089], [6.972, 0.559, 14.231], [8.05, 7.27, 24.85], [5.61, 3.774, 24.798], [5.654, 2.024, 22.84], [0.608, 1.841, 20.642], [1.656, 9.019, 24.427], [8.06, 10.038, 17.843], [9.761, 3.414, 20.688], [1.655, 5.52, 24.428], [4.242, 7.271, 23.327], [9.106, 0.657, 16.011], [9.734, 5.38, 18.813], [1.655, 2.02, 24.426], [0.36, 0.274, 24.799], [2.256, 2.35, 17.066], [9.493, 3.771, 23.326], [9.492, 7.273, 23.326], [0.359, 7.276, 24.802], [0.405, 2.025, 22.842], [8.256, 8.804, 15.544], [2.669, 6.883, 15.099], [0.476, 8.868, 20.713], [0.177, 1.896, 16.472], [3.128, 9.02, 23.038], [7.693, 4.983, 20.108], [8.346, 0.564, 19.49], [8.051, 0.27, 24.848], [2.368, 2.599, 20.386], [2.626, 10.004, 18.189], [4.748, 3.908, 21.165], [2.8, 7.268, 24.85], [3.127, 2.023, 23.037], [7.343, 4.408, 17.581], [8.377, 9.022, 23.038], [3.387, 7.075, 19.2], [2.801, 3.77, 24.851], [4.428, 7.164, 21.142], [9.491, 0.272, 23.325], [0.043, 7.169, 16.613], [4.232, 2.13, 20.379], [4.261, 8.885, 19.11], [4.241, 0.272, 23.325], [5.609, 0.275, 24.798], [0.406, 5.526, 22.843], [8.378, 2.022, 23.036], [5.609, 7.274, 24.801], [9.791, 9.155, 16.96], [0.406, 9.024, 22.842], [9.632, 7.387, 21.243], [4.339, 0.268, 21.231], [6.906, 5.52, 24.427], [5.656, 9.024, 22.843], [1.06, 4.832, 15.859], [6.923, 10.339, 20.513], [8.051, 3.77, 24.85], [5.493, 9.07, 20.749], [5.033, 8.053, 13.34], [7.81, 7.266, 17.713], [2.699, 5.626, 17.828], [10.071, 1.85, 18.817], [4.725, 3.108, 18.459], [9.588, 3.47, 17.193], [1.376, 1.275, 14.794], [1.545, 10.464, 19.895], [4.599, 3.361, 15.989], [1.706, 6.356, 16.477], [2.534, 8.11, 17.456], [0.64, 2.8, 12.235], [4.1, 8.5, 15.121], [7.726, 6.2, 15.085], [5.979, 9.104, 16.02], [9.752, 4.872, 13.417], [2.891, 9.66, 13.794], [9.844, 8.612, 18.998], [7.041, 7.425, 16.14], [3.968, 0.95, 18.694], [3.613, 0.187, 16.39], [7.228, 0.153, 15.859], [6.06, 1.234, 16.696], [0.31, 9.17, 14.867], [9.911, 2.819, 14.747], [9.443, 4.899, 15.464], [4.013, 1.946, 17.006], [1.263, 10.27, 13.905], [8.898, 3.706, 18.965]]}, "structure_after_r2SCAN": {"cell_angstrom": [10.5, 10.5, 30.0], "elements": "O Si Si O O Si Si O O Si O O Si O O O O O Si O O O O O O O O O Si O O Si O O O Si Si O O O Si O O O Si O O Si O O Si Si Si O Si O O O O Si O O Si Si Si O Si Si O O O O O O Hf O Hf Hf O O O O Hf Hf O Hf O O O O O O Hf Hf O O Hf Hf O O Hf O O Hf Hf O O O O Hf Hf O O Hf O O Hf O O O O O Hf O O Hf O Hf O Hf O O O O Hf O O O Hf O O O O Hf O O O O O O O O O W O O Lu O O O O O W O O W O O O Lu W W W", "tags": "01110100000101101000111101010101000000001111011110100011100101011101100111221122212122111222121122112212222111121121112212121211122222121122112111111111111111111111111111111", "positions_angstrom": [[0.079, 10.281, 7.501], [7.466, 3.115, 11.482], [6.835, 5.782, 10.584], [1.126, 3.508, 9.658], [1.404, 2.57, 7.297], [6.545, 3.382, 8.891], [5.028, 10.358, 6.865], [2.867, 2.865, 5.187], [10.083, 4.404, 7.521], [9.795, 4.608, 5.909], [2.537, 8.238, 8.269], [7.656, 2.722, 9.897], [1.362, 2.436, 5.676], [9.209, 9.005, 11.451], [4.69, 0.564, 10.85], [9.0, 10.304, 5.342], [7.671, 7.135, 10.301], [5.268, 10.115, 8.444], [1.043, 3.939, 8.097], [8.203, 4.44, 5.558], [8.734, 9.074, 8.885], [5.521, 6.171, 11.407], [8.111, 2.376, 19.169], [0.845, 9.046, 9.923], [4.459, 1.349, 6.562], [0.778, 0.008, 12.108], [0.972, 0.906, 5.285], [4.771, 8.484, 10.475], [0.024, 10.211, 5.864], [2.156, 4.822, 11.66], [4.045, 9.175, 6.332], [4.722, 2.17, 10.855], [6.815, 3.069, 7.341], [0.403, 8.743, 5.342], [2.076, 5.134, 7.702], [9.358, 0.05, 8.553], [3.682, 5.298, 7.924], [0.218, 3.483, 5.149], [10.279, 6.094, 5.459], [7.656, 1.917, 5.222], [4.707, 7.521, 11.786], [5.597, 6.743, 15.999], [7.612, 4.73, 11.524], [3.179, 2.527, 11.194], [0.621, 7.326, 6.082], [3.687, 5.505, 9.553], [5.916, 2.683, 11.867], [5.392, 9.88, 10.035], [6.928, 9.783, 10.53], [2.228, 7.192, 5.872], [10.416, 9.914, 10.882], [4.264, 2.882, 6.033], [7.805, 0.562, 6.087], [8.265, 0.832, 7.632], [9.953, 3.247, 13.089], [5.136, 2.722, 9.387], [6.522, 4.999, 9.172], [6.435, 10.212, 6.083], [4.238, 3.925, 7.29], [2.595, 6.017, 10.688], [4.31, 6.599, 7.171], [1.272, 6.544, 9.917], [3.308, 7.849, 6.881], [1.784, 3.356, 11.145], [1.14, 7.812, 8.93], [9.867, 0.657, 9.965], [7.058, 3.302, 5.77], [8.076, 8.678, 10.315], [3.135, 7.12, 11.728], [5.545, 3.432, 5.154], [0.199, 7.421, 7.667], [8.62, 2.535, 12.439], [5.496, 5.716, 18.694], [1.18, 10.447, 17.108], [4.784, 3.652, 23.084], [0.902, 3.655, 24.558], [5.57, 4.758, 16.854], [6.335, 5.505, 20.509], [6.2, 5.407, 22.601], [3.67, 5.402, 22.796], [3.344, 0.151, 24.606], [7.374, 7.37, 20.187], [7.448, 1.901, 24.184], [9.131, 6.853, 19.34], [8.922, 5.403, 22.796], [7.449, 8.901, 24.184], [2.271, 7.498, 19.87], [10.258, 0.141, 20.901], [7.431, 0.493, 14.009], [8.594, 7.151, 24.608], [6.153, 3.655, 24.556], [6.197, 1.905, 22.599], [1.235, 1.687, 20.489], [2.199, 8.9, 24.186], [8.392, 10.032, 17.698], [10.353, 3.34, 20.701], [2.199, 5.401, 24.187], [4.786, 7.153, 23.085], [9.476, 0.644, 15.901], [10.341, 5.292, 18.78], [2.199, 1.902, 24.184], [0.903, 0.155, 24.558], [2.604, 2.283, 16.926], [10.036, 3.652, 23.084], [10.035, 7.154, 23.084], [0.902, 7.157, 24.56], [0.948, 1.906, 22.601], [8.614, 8.838, 15.407], [2.848, 6.857, 14.795], [0.944, 8.766, 20.499], [0.513, 1.922, 16.348], [3.671, 8.901, 22.796], [8.145, 4.88, 19.73], [8.852, 0.483, 19.331], [8.594, 0.151, 24.607], [2.932, 2.539, 20.143], [3.05, 9.95, 17.966], [5.292, 3.798, 20.896], [3.344, 7.149, 24.609], [3.67, 1.904, 22.795], [7.384, 4.74, 16.433], [8.921, 8.903, 22.796], [3.875, 7.024, 18.881], [3.345, 3.651, 24.61], [4.913, 7.062, 20.881], [10.034, 0.153, 23.083], [0.503, 7.276, 16.633], [4.783, 2.031, 20.068], [4.741, 8.823, 18.875], [4.784, 0.153, 23.083], [6.152, 0.156, 24.557], [0.95, 5.407, 22.602], [8.921, 1.903, 22.794], [6.152, 7.156, 24.56], [10.141, 9.178, 16.782], [0.949, 8.906, 22.6], [10.124, 7.265, 20.986], [4.865, 0.182, 20.976], [7.449, 5.401, 24.186], [6.199, 8.905, 22.601], [1.14, 4.822, 15.756], [7.439, 10.271, 20.36], [8.595, 3.651, 24.609], [5.992, 8.986, 20.501], [5.21, 8.047, 13.196], [8.3, 7.138, 17.391], [3.259, 5.584, 17.403], [10.624, 1.849, 18.751], [5.143, 3.081, 18.097], [9.746, 3.395, 17.174], [1.638, 1.307, 14.657], [2.077, 10.369, 19.753], [4.754, 3.296, 15.619], [2.006, 6.3, 16.227], [3.054, 8.087, 17.162], [0.711, 2.744, 12.184], [4.347, 8.533, 15.004], [8.064, 6.515, 14.55], [6.339, 9.105, 15.777], [9.78, 4.806, 13.329], [3.177, 9.722, 13.583], [10.187, 8.676, 18.858], [7.365, 7.404, 15.872], [4.426, 0.87, 18.423], [3.938, 0.135, 16.137], [7.604, 0.142, 15.651], [6.381, 1.244, 16.397], [0.669, 9.167, 14.76], [10.076, 2.788, 14.69], [9.398, 4.81, 15.368], [4.372, 1.905, 16.732], [1.544, 10.296, 13.758], [9.52, 3.64, 19.053]]}, "run_times": ["melt and quench of 2 cells with the learned potential PET-MAD, 64 runs (173 atoms): 2,756 to 6,761 s each on 4 vCPUs (AMD EPYC, Intel Xeon).", "r²SCAN relaxation, 127 runs (173 atoms): 136 to 1,190 s each on 16 vCPUs (AMD EPYC, Intel Xeon).", "HSE06 single point, 4 runs (173 atoms): 491 to 932 s each on 16 vCPUs (AMD EPYC, Intel Xeon)."]}